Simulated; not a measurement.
{"formula": "Cd2TeSe", "space_group": "P-4m2", "property": "band gap under pressure", "method": {"name": "r²SCAN+rVV10, from cells of slightly less and more volume with the shape and atoms relaxed, at 0 K", "program": "dft", "known_error": "In our tests of r²SCAN on nine mostly stiff crystals without moments, the gap's dE/d ln V was on average 1.0 eV from the measured one and its dE/dP 7 meV per GPa, though a soft crystal's error per GPa can be many times that."}, "notes": ["The slopes leave out spin–orbit coupling, which can change them.", "The remaining notes are on the crystal's structure and ground state.", "Without spin–orbit coupling, a narrow gap in r²SCAN+rVV10 of a compound of Sb, Te, Hg or Tl can be too wide as well as too narrow.", "With spin–orbit coupling a gap in r²SCAN+rVV10 is usually too narrow, so it needn't be nearer the real one than the gap without."], "values": {"gap_slope_with_pressure_meV_per_GPa": 44.6, "gap_slope_with_log_volume_eV": -2.14, "least_direct_gap_slope_with_log_volume_eV": -2.14, "hydrostatic_bulk_modulus_GPa": 47.9}, "structure": {"cell": {"a": 4.47, "c": 6.284}, "sites": [["Cd", "2g", 0, 0.5, 0.2679], ["Te", "1a", 0, 0, 0], ["Se", "1c", 0.5, 0.5, 0.5]], "relaxed_in": "r²SCAN+rVV10", "starting_structure": "a calculated one from the Materials Project"}, "ground_state": {"method": "r²SCAN+rVV10", "program": "dft", "energy_above_hull_meV_per_atom": 15, "band_gap_eV": 0.92, "band_gap_with_spin_orbit_eV": 0.7, "magnetic_order": "none"}, "notes_on_the_results": {"notes": ["With 2% less and more volume (steps of 0.02 in ln V), and the shape and atoms relaxed, the pressure changes by +1.00 and −0.91 GPa, which is a bulk modulus of 47.9 GPa. Each 1% of volume changes a by 0.32% and c by 0.35%.", "The r²SCAN+rVV10 gap changes by +42 meV when squeezed and by −43 meV when stretched, so dE/d ln V is −2.14 eV and dE/dP is 44.6 meV per GPa.", "The gap stays direct, so the least direct gap has nearly the same slope."]}, "run_times": {"this_property": ["r²SCAN+rVV10 relaxation in a fixed cell, 5 runs (4 atoms, 294 k-points): from 11 s (1 step) to 17 s (2 steps) on 4 vCPUs (AMD EPYC), summing to 66 s.", "r²SCAN+rVV10 single point with band energies, 3 runs (4 atoms, 245 k-points, bands at 42 k-points): 10 s each on 4 vCPUs (AMD EPYC), summing to 30 s.", "Together these used 6.4 vCPU-minutes."]}}